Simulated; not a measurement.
{"formula": "Ga3Al2P3S3", "space_group": "Pmm2", "property": "point defect", "of": {"defect": "Si on Ga's site", "site": ["Ga", "1a", 0, 0, 0]}, "method": {"name": "DD-RSH-CAM supercell at one k-point, with the atoms held where r²SCAN left them after a search in PBEsol, and corrected for its size", "program": "VASP 6.6.1, with our DFT code for the band gap and the permittivities, and pydefect 0.10.1 for the correction", "known_error": "Seventeen donors' levels were 0.19 eV from measured ones on average, but the six deeper than 0.1 eV were 0.4 off and the worst 1.7."}, "notes": ["The remaining notes are on the crystal's structure and ground state.", "The gap in r²SCAN is typically 20 to 30% too narrow, by our tests."], "caution": "Some of these results are doubtful; see the notes after them.", "structure": {"cell": {"a": 3.784, "b": 11.364, "c": 5.423}, "sites": [["Ga", "1a", 0, 0, 0], ["Ga", "2h", 0.5, 0.1678, 0.492], ["Al", "2g", 0, 0.344, 0.9824], ["P", "1c", 0.5, 0, 0.7445], ["P", "2g", 0, 0.1737, 0.2393], ["S", "1b", 0, 0.5, 0.2175], ["S", "2h", 0.5, 0.3362, 0.7348]], "relaxed_in": "r²SCAN", "starting_structure": "a calculated one, made by putting other elements into a structure from the Materials Project or the Crystallography Open Database and relaxing it with the learned potential PET-OMat"}, "values": {"stable_charges": null, "transition_levels": null}, "ground_state": {"method": "r²SCAN", "program": "our DFT code", "energy_above_hull_meV_per_atom": 37, "magnetic_order": "none"}, "notes_on_the_results": {"notes": ["Charges from +1 to −1 were calculated, in a supercell of 66 atoms whose images lie 10.8 Å apart. There, at one mean-value k-point, away from Γ, VASP relaxed 13 defect structures with PBEsol, and then, with r²SCAN, the best at each charge that the defect held. A relaxation stops, often at its first step in the second functional, once it is predicted to gain under 4 meV more in the first or 8 meV in the second, and that gain is counted. One that runs out of steps may have up to 50 meV left. The size correction (after Kumagai and Oba) uses a static permittivity of 8.6 to 10.1 by axis. Of two sites it is on the one that is lowest at a charge of +1, by 0.03 eV in PBEsol. Its other charges were started only there, and on another site its levels may differ.", "VASP then ran DD-RSH-CAM on three of the defect's structures and on the perfect cell, with the atoms held. Those are the states that were stable in r²SCAN or might become so, and the hybrid hasn't tested any other charge. The valence-band top is the perfect cell's highest level, moved by r²SCAN's step from its k-point to the true top, and the gap of 3.0 eV is DD-RSH-CAM's by our DFT code. DD-RSH-CAM's share of exact exchange falls from 100% at short range to 15% at long range, which is the inverse of the crystal's electronic permittivity, and is half way between at 0.4 Å.", "Its levels in DD-RSH-CAM aren't settled, since at a charge of 0 a carrier has a wide orbital, which in so small a cell gains up to 0.2 eV too much by exchange with itself.", "Counting from the valence-band top, the study from r²SCAN's energies, in HSE06's gap of 2.7 eV, has (+1/−1) at 2.50 eV. That puts (+1/−1) 0.17 eV below HSE06's conduction-band bottom.", "These further numbers aren't settled. By DD-RSH-CAM's own states, at +1, 0 and −1, (+1/0) lies 0.20 eV below the conduction-band bottom, and (0/−1) lies 0.16 eV below the conduction-band bottom. The energy of an electron in a wide orbital depends on the cell. At its one k-point, the perfect crystal's lowest empty level lies 0.48 eV above the conduction-band bottom, and the electron gains up to 0.25 eV by exchange with itself."]}, "run_times": {"this_property": ["Our DFT code, r²SCAN DFPT permittivity and Born charges with their ground state (11 atoms, 64 k-points, further k-points of its own for the field's response): 27 s on 16 vCPUs (Intel Xeon).", "Our DFT code, RPA@r²SCAN dielectric matrix at one q-point with its ground state (11 atoms, 4 k-points, 973 empty bands, 150 eV screening cutoff): 53 s on 16 vCPUs (Intel Xeon).", "Our DFT code, DD-RSH-CAM single point (11 atoms, 36 k-points): 55 s on 16 vCPUs (Intel Xeon).", "Our DFT code, DD-RSH-CAM's screened stand-in single point with band energies (11 atoms, 36 k-points, bands at 4 k-points): 79 s on 16 vCPUs (Intel Xeon).", "Our DFT code, r²SCAN single point (11 atoms, 40 k-points): 10 s on 4 vCPUs (Intel Xeon).", "Our DFT code, HSE06 single point with band energies (11 atoms, 36 k-points, bands at 4 k-points): 73 s on 16 vCPUs (Intel Xeon).", "Our DFT code, r²SCAN single point with band energies (11 atoms, 96 k-points, bands at 4 k-points): 18 s on 4 vCPUs (Intel Xeon).", "Our DFT code, r²SCAN DFPT Γ-point phonons, permittivity and Born charges with their ground state (11 atoms, 64 k-points, further k-points of its own for the field's response): 59 s on 16 vCPUs (Intel Xeon).", "pydefect, finite-size charge corrections, 17 runs: 2 to 6 s each on 4 vCPUs (AMD EPYC), summing to 49 s.", "Its runs, timed or not, include those on the perfect crystal, and the semilocal search for the defect's structures."]}}